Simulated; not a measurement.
{"formula": "SrNiS2", "space_group": "P4/nmm", "property": "magnetic ground state among collinear orders", "method": {"name": "r²SCAN", "program": "dft", "known_error": "On metals of V to Ni other than oxides and halides in our tests, it told rightly whether a magnet has a net moment or is an antiferromagnet in 82 of 96, made strong magnets' net moments 14% too large on average, and gave moments to 13 of 22 that have no magnetic order. Its competing phases and elements may have used any of our builds. Put on one zero, their energies agreed within 0.13 meV per atom in nine of ten, but about one magnetic run in fifty ended in another state."}, "notes": ["The moments are spins alone, and a site's is that within a sphere whose radius is about 0.4 of its atom's shortest bond.", "A label such as S2 counts that element's sites, in the structure's order.", "Plain r²SCAN's moments in the antiferromagnetic metals that we tested were about right where the measured ones are large, but 1 to 2 μB too high where those are about 2 μB or less. Plain r²SCAN also gives moments, small or large, to many metals that have no magnetic order.", "Without a U, r²SCAN can turn an insulating sulfide or selenide with moments into a metal, as r²SCAN did GaV₄S₈ in our tests, though most such metals had no gap in HSE06 either."], "caution": "Some of these results are doubtful; see the notes after them.", "values": {"magnetic_order": "antiferromagnetic", "kind_of_order_is_decided_in_this_method": true, "net_moment_μB_per_formula_unit": 0.0, "site_moments_μB": {"Ni": [0.73, -0.73], "S2": [0.04, -0.04]}, "list_of_orders": [{"order": "the ground state's order (spins opposed in half of the Ni–Ni pairs at 3.38 Å, all at 4.28 Å and half at 7.84 Å)", "energy_meV_per_magnetic_atom": -26}, {"order": "spins opposed in all of the Ni–Ni pairs at 3.38 Å, none at 4.28 Å and all at 7.84 Å (0.4 μB on Ni)", "energy_meV_per_magnetic_atom": -3.0}, {"order": "spins opposed in half of the Ni–Ni pairs at 3.38 Å, half at 4.28 Å and half at 7.84 Å (0.4 μB on Ni)", "energy_meV_per_magnetic_atom": -2.7}, {"order": "no moments", "energy_meV_per_magnetic_atom": 0}]}, "structure": {"origin_choice": 2, "cell": {"a": 4.312, "c": 8.729}, "sites": [["Sr", "2c", 0.25, 0.25, 0.3104], ["Ni", "2c", 0.25, 0.25, 0.9139], ["S", "2a", 0.75, 0.25, 0], ["S", "2c", 0.25, 0.25, 0.6512]], "relaxed_in": "r²SCAN", "starting_structure": "a calculated one from the Open Quantum Materials Database"}, "ground_state": {"method": "r²SCAN", "program": "dft", "energy_above_hull_meV_per_atom": 92}, "notes_on_the_results": {"notes": ["By their coarse meshes of k-points, the list's energies can be several meV off.", "Spins are opposed in half of the Ni–Ni pairs at 3.40 Å and in all at 4.31 Å. The spins form alternating (110) layers, 3.0 Å apart. The pairs that S bridges at over 140° are Ni–S–Ni at 4.31 Å (142°), all opposed.", "This is the lowest state found from eight collinear starts. The list's distances and energies, per Ni, are from rougher runs with fewer k-points, on the structure relaxed from parallel spins. With the two compared states relaxed and with the full k-points, this state lies 30 meV per Ni below the state without moments. The list leaves out further states, from +10.4 up."]}}